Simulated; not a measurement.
{"subject": "A step of wet etching: the Si–N bond of Si(OH)F₂–NHSiH₃, attacked in water by HF with H₃O⁺, with 3 further water molecules", "context": "The cluster is a free molecule that stands for one site of silicon nitride, with no lattice to hold it. The etchant is met in acidified HF. Clusters and etchants are crossed systematically, so this needn't be a workable etch, and one step's rate isn't a film's etch rate.", "cluster_smiles": "O[Si:1](F)(F)[NH:2][SiH3]", "etchant_smiles": "[FH:3].[OH3+]", "numbered_atoms": "1 is the centre, 2 leaves it, and 3 or an atom like it attacks. Protons on N, O, S and halogens are free to move, so the names are of the starting forms.", "total_charge": 1, "method": {"search": "A learned potential (OrbMol-v2), with a correction for the solvent that we fitted to DFT, searched at random for the complexes, intermediates and saddles, with protons passing directly or by way of the other molecules. It kept only paths on which the named etchant breaks the named bond, though a water may bind the centre too, and which leave the cluster's other bonds whole. So an attack by another of the molecules, on another bond or on a capping group may be faster. Most of that search ran on a quicker network that we taught to copy the potential, which then refined the lowest. All structures are closed shells, so no path by way of radicals, or of the solid's own electrons and holes, was searched.", "structures_and_vibrations": "B3LYP-D4 in PySCF, in a C-PCM continuum of water with SMD's radii (but at least 2 Å for metals), then converged the lowest candidates, followed each saddle downhill to both its ends by relaxations in short steps, and gave the vibrations, by differences of its forces. Its basis is def2-SVP on H to F, and def2-TZVP on heavier atoms without the main groups' f functions, with diffuse functions on N, chalcogens and halogens. Every structure, vibration and energy here is from DFT or beyond. ", "energies": "Final energies are single points by PySCF, in the def2-TZVPD basis with density fitting, in SMD's continuum of water at 25 °C, with SMD18's radii for Br and I and at least 2 Å for each metal. Elements past Kr have def2's scalar-relativistic core potentials, and there is no other relativity, no spin–orbit coupling and no counterpoise correction. The second continuum is C-PCM, with 1.2 times the van der Waals radii (1.32 Å for H, and at least 2.4 Å for metals) and no surface tensions. The values in a vacuum are on the same structures. There most ions with two or more negative charges don't bind their last electrons, which only the basis holds in. CCSD(T) is a composite estimate of its basis limit in a vacuum, with ωB97M-V's solvation energy added: Hartree–Fock in quadruple zeta, MP2's correlation extrapolated from triple and quadruple zeta (both by PySCF), and Psi4's DLPNO-CCSD(T) less its local MP2 in triple zeta, with its normal cut-offs, but for a tight one on pairs and looser ones on triples. The bases are jun-cc-pV(n+d)Z for H, B to F and Al to Cl, cc-pwCVnZ for the d block, and aug-cc-pwCVnZ less its highest diffuse shell for the heavier p block, with core potentials from Cu on. The d block's outer cores and the heavier p block's d shells are correlated, and other cores are frozen. On 14 small reactions of ours, the local approximation was 0.014 eV (0.6% of their mean size) from canonical CCSD(T) on average, and at most 0.04 eV (3%), and bound every complex a little too weakly.", "charges_and_bond_orders": "Charges, Wiberg's bond orders (both in intrinsic atomic orbitals) and frontier levels are ωB97M-V's in SMD. Atoms are numbered by their lines in that point's own structure, and angles are in degrees.", "free_energies": "A free energy adds to each method's energy the zero-point and thermal terms of a rigid rotor and harmonic oscillator, with Grimme's free-rotor entropy for soft modes, at 1 mol/L. Each state is the lowest arrangement that was found for it, with no symmetry number or entropy of conformers, so values are for one bond. Changes of conformer and of hydrogen bonds, the moves of protons away from an intermediate's centre or within the reactants' and products' complexes, and a metal's uptake of water are all taken to be fast.", "barriers_and_rates": "The barrier is the largest rise in free energy along the path, from the separate reactants, their complex, or any intermediate that is reached before that rise's top. B3LYP-D4, with estimated thermal terms, judges which minima off the path are so reached. But where such a minimum seemed deep enough to raise the barrier, and its way in lay within about 30 kJ/mol of that top, ωB97M-V at 25 °C settles it for all methods. Every method's barrier is along the path that is lowest by ωB97M-V, which needn't be its own lowest. Rates are Eyring's, with no tunnelling or recrossing. The continuum is that of pure water at 25 °C at every temperature, which is a rough stand-in for a hot or concentrated bath, and its own entropy is counted in the energy. Bringing molecules together costs a gas's entropy here, so a barrier from the separate reactants probably grows too fast with temperature, by roughly 15 kJ/mol in 100 K, and these rates give no reliable activation energy."}, "known_errors": "These calculations missed their check against measurements, in every method. On 31 measured rates of molecules in water, ωB97M-V's barriers are 13 kJ/mol (17%) off on average, which is over a hundredfold in rate. It orders 49 of 53 clearly different pairs of molecules' rates rightly, but its differences are about as far off as the measured ones are large. Against 19 etch rates of Si, Ge and their compounds, each taken as one site's barrier, it's 27 kJ/mol (30%) off, and orders only 16 of 21 clear pairs rightly, so it doesn't predict selectivities. Its 22 activation energies are 30 kJ/mol (51%) too low on average. No molecule tested an oxidation, fluoride's attack on Si, or any bond of Si or Ge but Si–O, and nothing tested HfO₂, ZrO₂, a low-k film or any III–V compound but AlN. For Si–N bonds, ωB97M-V's barriers are 38 kJ/mol (40%) too low on average against six etch rates of silicon nitride, and they wrongly make it faster than silica in dilute HF. In our own tests, three new searches in place of the one, with an earlier and less thorough way of following them up, moved 102 barriers by 4 kJ/mol (6%) on average, 13 of them by over 10, and by at most 26. Converging and vibrating the structures again in a triple-zeta basis on every atom moved 21 smaller cases' barriers by 1.2 kJ/mol (1.4%) on average, and by at most 4. The forces leave out the grid's response. Adding it, on a finer grid, moved 34 structures' free energies by 0.3 kJ/mol on average (0.4% of a typical barrier), and by at most 3.", "separate_reactants": {"about": "The zero of every level is the cluster alone at 1 mol/L, and the etchant together with its waters at 1 mol/L, each in the continuum. That leaves out the coming together of HF and H₃O⁺ from a dilute bath, whose free energy is +21 kJ/mol by ωB97M-V at 1 mol/L, from three waters round each.", "cluster": {"centre": "Si2", "centre's_charge": 2.03, "centre's_neighbours": [{"atoms": "Si2–N5", "group": "NH(Si), which leaves", "length_ang": 1.676, "bond_order": 0.83, "charge": -1.22, "hydrogen_bonds_accepted": 0}, {"atoms": "Si2–O1", "group": "OH", "length_ang": 1.615, "bond_order": 0.79, "charge": -0.91, "hydrogen_bonds_accepted": 0, "angle_from_the_leaving_atom": 109}, {"atoms": "Si2–F3", "group": "F", "length_ang": 1.608, "bond_order": 0.63, "charge": -0.58, "hydrogen_bonds_accepted": 0, "angle_from_the_leaving_atom": 114}, {"atoms": "Si2–F4", "group": "F", "length_ang": 1.605, "bond_order": 0.64, "charge": -0.58, "hydrogen_bonds_accepted": 0, "angle_from_the_leaving_atom": 110}], "highest_filled_eV": -10.361, "lowest_empty_eV": 0.695, "imaginary_modes_counted_as_real_per_cm": ["20i"]}, "etchant_with_its_waters": {"molecules": "HF + H₃O⁺ + 3 H₂O", "highest_filled_eV": -12.274, "imaginary_modes_counted_as_real_per_cm": ["30i"]}}, "mechanism": "associative: the centre takes a new group, and the bond breaks afterwards", "lowest_path_found": [{"point": "the reactants' complex", "molecules": "Si₂H₅NOF₂ + HF + H₃O⁺ + 3 H₂O", "free_energy_at_25_C_kJ_per_mol": {"ωB97M-V": 28.1, "PBE0-D3(BJ)": 23.9, "r²SCAN-D4": 23.5, "LC-ωPBE-D3(BJ)": 29.0, "ωB97M-V in C-PCM": 32.8}, "energy_without_thermal_terms_by_ωB97M-V_kJ_per_mol": -29.2, "centre": "Si2", "centre's_charge": 2.02, "centre's_neighbours": [{"atoms": "Si2–N5", "group": "NH(Si), which leaves", "length_ang": 1.675, "bond_order": 0.85, "charge": -1.22, "hydrogen_bonds_accepted": 0}, {"atoms": "Si2–O1", "group": "OH", "length_ang": 1.623, "bond_order": 0.76, "charge": -0.88, "hydrogen_bonds_accepted": 1, "angle_from_the_leaving_atom": 115}, {"atoms": "Si2–F3", "group": "F", "length_ang": 1.605, "bond_order": 0.63, "charge": -0.58, "hydrogen_bonds_accepted": 0, "angle_from_the_leaving_atom": 114}, {"atoms": "Si2–F4", "group": "F", "length_ang": 1.602, "bond_order": 0.64, "charge": -0.58, "hydrogen_bonds_accepted": 0, "angle_from_the_leaving_atom": 109}]}, {"point": "saddle 1", "what": "Between the two ends of its descents, Si2–F7 forms, H17 moves from F7 to O10 and H20 moves from O8 to O1.", "unstable_mode_per_cm": "190i", "that_mode_mostly_changes": ["Si2–F7", "O10–H17", "F7–H17"], "free_energy_at_25_C_kJ_per_mol": {"ωB97M-V": 47.1, "PBE0-D3(BJ)": 53.3, "r²SCAN-D4": 46.1, "LC-ωPBE-D3(BJ)": 52.8, "ωB97M-V in C-PCM": 54.5}, "energy_without_thermal_terms_by_ωB97M-V_kJ_per_mol": -10.7, "centre": "Si2", "centre's_charge": 1.98, "centre's_neighbours": [{"atoms": "Si2–N5", "group": "NH(Si), which leaves", "length_ang": 1.688, "bond_order": 0.82, "charge": -1.2, "hydrogen_bonds_accepted": 0}, {"atoms": "Si2–O1", "group": "OH", "length_ang": 1.642, "bond_order": 0.72, "charge": -0.86, "hydrogen_bonds_accepted": 1, "angle_from_the_leaving_atom": 123}, {"atoms": "Si2–F3", "group": "F", "length_ang": 1.611, "bond_order": 0.63, "charge": -0.58, "hydrogen_bonds_accepted": 0, "angle_from_the_leaving_atom": 118}, {"atoms": "Si2–F4", "group": "F", "length_ang": 1.637, "bond_order": 0.57, "charge": -0.6, "hydrogen_bonds_accepted": 0, "angle_from_the_leaving_atom": 100}, {"atoms": "Si2–F7", "group": "FH", "length_ang": 2.265, "bond_order": 0.18, "charge": -0.55, "hydrogen_bonds_accepted": 0, "angle_from_the_leaving_atom": 81}], "other_changing_bonds": [{"atoms": "O1–H20", "length_ang": 1.453, "bond_order": 0.21}, {"atoms": "F7–H17", "length_ang": 1.097, "bond_order": 0.45}, {"atoms": "O8–H20", "length_ang": 1.049, "bond_order": 0.6}, {"atoms": "O10–H17", "length_ang": 1.26, "bond_order": 0.37}]}, {"point": "intermediate 1", "what": "an adduct", "molecules": "Si₂H₆NOF₃ + H₃O⁺ + 3 H₂O", "free_energy_at_25_C_kJ_per_mol": {"ωB97M-V": 19.9, "PBE0-D3(BJ)": 23.5, "r²SCAN-D4": 18.6, "LC-ωPBE-D3(BJ)": 23.5, "ωB97M-V in C-PCM": 31.2}, "energy_without_thermal_terms_by_ωB97M-V_kJ_per_mol": -61.0, "centre": "Si2", "centre's_charge": 1.99, "centre's_neighbours": [{"atoms": "Si2–N5", "group": "NH(Si), which leaves", "length_ang": 1.735, "bond_order": 0.73, "charge": -1.18, "hydrogen_bonds_accepted": 1}, {"atoms": "Si2–O1", "group": "OH₂", "length_ang": 1.759, "bond_order": 0.52, "charge": -0.7, "hydrogen_bonds_accepted": 0, "angle_from_the_leaving_atom": 119}, {"atoms": "Si2–F3", "group": "F", "length_ang": 1.685, "bond_order": 0.51, "charge": -0.63, "hydrogen_bonds_accepted": 0, "angle_from_the_leaving_atom": 92}, {"atoms": "Si2–F4", "group": "F", "length_ang": 1.63, "bond_order": 0.62, "charge": -0.59, "hydrogen_bonds_accepted": 0, "angle_from_the_leaving_atom": 124}, {"atoms": "Si2–F7", "group": "F", "length_ang": 1.679, "bond_order": 0.53, "charge": -0.64, "hydrogen_bonds_accepted": 0, "angle_from_the_leaving_atom": 93}]}, {"point": "saddle 2", "what": "Between the two ends of its descents, H21 moves from O8 to N5 and H23 moves from O1 to O9.", "unstable_mode_per_cm": "926i", "that_mode_mostly_changes": ["N5–H21", "O8–H21"], "free_energy_at_25_C_kJ_per_mol": {"ωB97M-V": 19.1, "PBE0-D3(BJ)": 18.1, "r²SCAN-D4": 10.3, "LC-ωPBE-D3(BJ)": 19.2, "ωB97M-V in C-PCM": 21.2}, "energy_without_thermal_terms_by_ωB97M-V_kJ_per_mol": -49.3, "note": "By ωB97M-V, with the thermal terms, it lies under a neighbouring minimum, and so is no barrier from that side.", "centre": "Si2", "centre's_charge": 2.01, "centre's_neighbours": [{"atoms": "Si2–N5", "group": "NH(Si), which leaves", "length_ang": 1.781, "bond_order": 0.64, "charge": -1.09, "hydrogen_bonds_accepted": 1}, {"atoms": "Si2–O1", "group": "OH₂", "length_ang": 1.725, "bond_order": 0.58, "charge": -0.73, "hydrogen_bonds_accepted": 0, "angle_from_the_leaving_atom": 116}, {"atoms": "Si2–F3", "group": "F", "length_ang": 1.686, "bond_order": 0.51, "charge": -0.63, "hydrogen_bonds_accepted": 0, "angle_from_the_leaving_atom": 90}, {"atoms": "Si2–F4", "group": "F", "length_ang": 1.672, "bond_order": 0.54, "charge": -0.63, "hydrogen_bonds_accepted": 0, "angle_from_the_leaving_atom": 93}, {"atoms": "Si2–F7", "group": "F", "length_ang": 1.626, "bond_order": 0.63, "charge": -0.58, "hydrogen_bonds_accepted": 0, "angle_from_the_leaving_atom": 123}], "other_changing_bonds": [{"atoms": "O1–H23", "length_ang": 1.095, "bond_order": 0.53}, {"atoms": "N5–H21", "length_ang": 1.337, "bond_order": 0.39}, {"atoms": "O8–H21", "length_ang": 1.197, "bond_order": 0.44}, {"atoms": "O9–H23", "length_ang": 1.359, "bond_order": 0.29}]}, {"point": "intermediate 2", "what": "an adduct", "molecules": "Si₂H₆NOF₃ + H₃O⁺ + 3 H₂O", "free_energy_at_25_C_kJ_per_mol": {"ωB97M-V": -22.9, "PBE0-D3(BJ)": -15.8, "r²SCAN-D4": -21.8, "LC-ωPBE-D3(BJ)": -17.8, "ωB97M-V in C-PCM": -20.0}, "energy_without_thermal_terms_by_ωB97M-V_kJ_per_mol": -103.1, "centre": "Si2", "centre's_charge": 2.0, "centre's_neighbours": [{"atoms": "Si2–N5", "group": "NH₂(Si), which leaves", "length_ang": 1.956, "bond_order": 0.44, "charge": -0.94, "hydrogen_bonds_accepted": 0}, {"atoms": "Si2–O1", "group": "OH", "length_ang": 1.642, "bond_order": 0.73, "charge": -0.89, "hydrogen_bonds_accepted": 1, "angle_from_the_leaving_atom": 87}, {"atoms": "Si2–F3", "group": "F", "length_ang": 1.686, "bond_order": 0.54, "charge": -0.6, "hydrogen_bonds_accepted": 1, "angle_from_the_leaving_atom": 178}, {"atoms": "Si2–F4", "group": "F", "length_ang": 1.624, "bond_order": 0.6, "charge": -0.59, "hydrogen_bonds_accepted": 0, "angle_from_the_leaving_atom": 88}, {"atoms": "Si2–F7", "group": "F", "length_ang": 1.627, "bond_order": 0.6, "charge": -0.59, "hydrogen_bonds_accepted": 0, "angle_from_the_leaving_atom": 87}]}, {"point": "held point 1", "what": "No lower saddle was found for this part, in which Si2–N5 breaks. In its place this is the structure relaxed with Si2–N5 held apart, from which DFT falls to the bonded side when it's let go.", "force_left_on_that_bond_eV_per_ang": 0.08, "free_energy_at_25_C_kJ_per_mol": {"ωB97M-V": -4.8, "PBE0-D3(BJ)": 0.4, "r²SCAN-D4": -4.5, "LC-ωPBE-D3(BJ)": 2.9, "ωB97M-V in C-PCM": 3.6}, "energy_without_thermal_terms_by_ωB97M-V_kJ_per_mol": -66.2, "centre": "Si2", "centre's_charge": 2.13, "centre's_neighbours": [{"atoms": "Si2–N5", "group": "NH₂(Si), which leaves", "length_ang": 3.417, "bond_order": 0, "charge": -1.03, "hydrogen_bonds_accepted": 0}, {"atoms": "Si2–O1", "group": "OH", "length_ang": 1.59, "bond_order": 0.82, "charge": -0.91, "hydrogen_bonds_accepted": 1, "angle_from_the_leaving_atom": 74}, {"atoms": "Si2–F3", "group": "F", "length_ang": 1.586, "bond_order": 0.66, "charge": -0.56, "hydrogen_bonds_accepted": 0, "angle_from_the_leaving_atom": 73}, {"atoms": "Si2–F4", "group": "F", "length_ang": 1.585, "bond_order": 0.66, "charge": -0.57, "hydrogen_bonds_accepted": 0, "angle_from_the_leaving_atom": 72}, {"atoms": "Si2–F7", "group": "F", "length_ang": 1.592, "bond_order": 0.65, "charge": -0.57, "hydrogen_bonds_accepted": 0, "angle_from_the_leaving_atom": 175}]}, {"point": "the products' complex", "molecules": "SiH₂O₂F₃⁻ + SiH₆N⁺ + H₃O⁺ + 2 H₂O", "free_energy_at_25_C_kJ_per_mol": {"ωB97M-V": -52.8, "PBE0-D3(BJ)": -45.7, "r²SCAN-D4": -52.9, "LC-ωPBE-D3(BJ)": -48.1, "ωB97M-V in C-PCM": -52.9}, "energy_without_thermal_terms_by_ωB97M-V_kJ_per_mol": -138.1, "centre": "Si2", "centre's_charge": 2.01, "centre's_neighbours": [{"atoms": "Si2–N5", "group": "NH₃(Si), which leaves", "length_ang": 3.791, "bond_order": 0, "charge": -0.79, "hydrogen_bonds_accepted": 0}, {"atoms": "Si2–O1", "group": "OH", "length_ang": 1.67, "bond_order": 0.69, "charge": -0.89, "hydrogen_bonds_accepted": 1}, {"atoms": "Si2–F3", "group": "F", "length_ang": 1.698, "bond_order": 0.52, "charge": -0.65, "hydrogen_bonds_accepted": 0}, {"atoms": "Si2–F4", "group": "F", "length_ang": 1.709, "bond_order": 0.48, "charge": -0.62, "hydrogen_bonds_accepted": 1}, {"atoms": "Si2–F7", "group": "F", "length_ang": 1.635, "bond_order": 0.6, "charge": -0.6, "hydrogen_bonds_accepted": 0}, {"atoms": "Si2–O11", "group": "OH", "length_ang": 1.682, "bond_order": 0.66, "charge": -0.85, "hydrogen_bonds_accepted": 1}]}], "barrier": {"at_25_C_kJ_per_mol": {"ωB97M-V": 47.1, "PBE0-D3(BJ)": 53.3, "r²SCAN-D4": 46.1, "LC-ωPBE-D3(BJ)": 52.8, "ωB97M-V in C-PCM": 54.5}, "range_over_the_methods_kJ_per_mol": 8.4, "that_range_as_percent_of_ωB97M-V's_barrier": 18, "by_ωB97M-V_it_runs": "from the separate reactants to saddle 1", "its_parts_by_ωB97M-V_kJ_per_mol": {"energy_in_a_vacuum": 4.4, "the_continuum": -15.2, "zero_point_energy": 7.1, "thermal_enthalpy": 1.7, "minus_T_times_entropy": 49.0}, "the_same_rise_by_the_structures'_B3LYP-D4_kJ_per_mol": 51.3}, "rates": [{"celsius": 25, "barrier_by_ωB97M-V_kJ_per_mol": 47.1, "log10_of_the_rate_per_second_with_1_mol_per_L_of_etchant_with_its_parts_together": {"ωB97M-V": 4.5, "PBE0-D3(BJ)": 3.5, "r²SCAN-D4": 4.7, "LC-ωPBE-D3(BJ)": 3.5, "ωB97M-V in C-PCM": 3.3}}, {"celsius": 80, "barrier_by_ωB97M-V_kJ_per_mol": 56.9, "log10_of_the_rate_per_second_with_1_mol_per_L_of_etchant_with_its_parts_together": {"ωB97M-V": 4.5, "PBE0-D3(BJ)": 3.5, "r²SCAN-D4": 4.6, "LC-ωPBE-D3(BJ)": 3.6, "ωB97M-V in C-PCM": 3.4}}], "another_path": {"mechanism": "associative: the centre takes a new group, and the bond breaks afterwards", "points": ["the reactants' complex", {"point": "saddle 3", "what": "Between the two ends of its descents, Si2–F7 forms and H17 moves from F7 to O10.", "unstable_mode_per_cm": "224i", "that_mode_mostly_changes": ["Si2–F7", "F7–H17", "O10–H17"], "free_energy_at_25_C_kJ_per_mol": {"ωB97M-V": 48.0, "PBE0-D3(BJ)": 54.1, "r²SCAN-D4": 47.3, "LC-ωPBE-D3(BJ)": 56.0, "ωB97M-V in C-PCM": 62.9}, "energy_without_thermal_terms_by_ωB97M-V_kJ_per_mol": -23.3, "centre": "Si2", "centre's_charge": 1.98, "centre's_neighbours": [{"atoms": "Si2–N5", "group": "NH(Si), which leaves", "length_ang": 1.684, "bond_order": 0.84, "charge": -1.2, "hydrogen_bonds_accepted": 0}, {"atoms": "Si2–O1", "group": "OH", "length_ang": 1.651, "bond_order": 0.71, "charge": -0.86, "hydrogen_bonds_accepted": 1, "angle_from_the_leaving_atom": 123}, {"atoms": "Si2–F3", "group": "F", "length_ang": 1.613, "bond_order": 0.62, "charge": -0.57, "hydrogen_bonds_accepted": 0, "angle_from_the_leaving_atom": 118}, {"atoms": "Si2–F4", "group": "F", "length_ang": 1.628, "bond_order": 0.58, "charge": -0.6, "hydrogen_bonds_accepted": 0, "angle_from_the_leaving_atom": 101}, {"atoms": "Si2–F7", "group": "F", "length_ang": 2.314, "bond_order": 0.17, "charge": -0.6, "hydrogen_bonds_accepted": 1, "angle_from_the_leaving_atom": 81}], "other_changing_bonds": [{"atoms": "F7–H17", "length_ang": 1.169, "bond_order": 0.38}, {"atoms": "O10–H17", "length_ang": 1.183, "bond_order": 0.44}]}, {"point": "intermediate 3", "what": "an adduct", "molecules": "Si₂H₅NOF₃⁻ + 2 H₃O⁺ + 2 H₂O", "free_energy_at_25_C_kJ_per_mol": {"ωB97M-V": 28.3, "PBE0-D3(BJ)": 30.9, "r²SCAN-D4": 25.0, "LC-ωPBE-D3(BJ)": 33.5, "ωB97M-V in C-PCM": 50.8}, "energy_without_thermal_terms_by_ωB97M-V_kJ_per_mol": -60.6, "centre": "Si2", "centre's_charge": 1.97, "centre's_neighbours": [{"atoms": "Si2–N5", "group": "NH(Si), which leaves", "length_ang": 1.755, "bond_order": 0.7, "charge": -1.16, "hydrogen_bonds_accepted": 1}, {"atoms": "Si2–O1", "group": "OH", "length_ang": 1.691, "bond_order": 0.66, "charge": -0.84, "hydrogen_bonds_accepted": 1, "angle_from_the_leaving_atom": 123}, {"atoms": "Si2–F3", "group": "F", "length_ang": 1.707, "bond_order": 0.49, "charge": -0.64, "hydrogen_bonds_accepted": 0, "angle_from_the_leaving_atom": 91}, {"atoms": "Si2–F4", "group": "F", "length_ang": 1.715, "bond_order": 0.48, "charge": -0.62, "hydrogen_bonds_accepted": 1, "angle_from_the_leaving_atom": 91}, {"atoms": "Si2–F7", "group": "F", "length_ang": 1.635, "bond_order": 0.6, "charge": -0.6, "hydrogen_bonds_accepted": 0, "angle_from_the_leaving_atom": 120}]}, {"point": "saddle 4", "what": "Between the two ends of its descents, H25 moves from O11 to N5.", "unstable_mode_per_cm": "803i", "that_mode_mostly_changes": ["N5–H25", "O11–H25"], "free_energy_at_25_C_kJ_per_mol": {"ωB97M-V": 22.2, "PBE0-D3(BJ)": 22.1, "r²SCAN-D4": 14.9, "LC-ωPBE-D3(BJ)": 25.1, "ωB97M-V in C-PCM": 37.6}, "energy_without_thermal_terms_by_ωB97M-V_kJ_per_mol": -57.6, "note": "By ωB97M-V, with the thermal terms, it lies under a neighbouring minimum, and so is no barrier from that side.", "centre": "Si2", "centre's_charge": 1.99, "centre's_neighbours": [{"atoms": "Si2–N5", "group": "NH(Si), which leaves", "length_ang": 1.787, "bond_order": 0.64, "charge": -1.1, "hydrogen_bonds_accepted": 1}, {"atoms": "Si2–O1", "group": "OH", "length_ang": 1.683, "bond_order": 0.68, "charge": -0.84, "hydrogen_bonds_accepted": 1, "angle_from_the_leaving_atom": 123}, {"atoms": "Si2–F3", "group": "F", "length_ang": 1.702, "bond_order": 0.5, "charge": -0.63, "hydrogen_bonds_accepted": 0, "angle_from_the_leaving_atom": 90}, {"atoms": "Si2–F4", "group": "F", "length_ang": 1.705, "bond_order": 0.49, "charge": -0.62, "hydrogen_bonds_accepted": 1, "angle_from_the_leaving_atom": 90}, {"atoms": "Si2–F7", "group": "F", "length_ang": 1.63, "bond_order": 0.61, "charge": -0.59, "hydrogen_bonds_accepted": 0, "angle_from_the_leaving_atom": 118}], "other_changing_bonds": [{"atoms": "N5–H25", "length_ang": 1.366, "bond_order": 0.36}, {"atoms": "O11–H25", "length_ang": 1.172, "bond_order": 0.47}]}, "intermediate 2", "held point 1", "the products' complex"], "barrier_at_25_C_kJ_per_mol": {"ωB97M-V": 48.0, "PBE0-D3(BJ)": 54.1, "r²SCAN-D4": 47.3, "LC-ωPBE-D3(BJ)": 56.0, "ωB97M-V in C-PCM": 62.9}}, "net_reaction": {"about": "That bond's reaction with the neutral reagent, between separate molecules in the continuum with no explicit water, each at 1 mol/L but for water, which is pure. Against eight measured equilibria, ωB97M-V's net reactions are 28 kJ/mol (109%) too favourable for the four in which HF replaces a borate's OH, and 6 (47%) off on average for the rest. Against the NBS tables (Wagman et al., J. Phys. Chem. Ref. Data 11, Suppl. 2, 1982), ωB97M-V in SMD hydrates a lone HF 14 kJ/mol (43%) too weakly, and a water 4 kJ/mol (16%) too strongly, which by itself makes the side with HF too high.", "smiles": "F + O[Si](F)(F)N[SiH3] >> N[SiH3] + O[Si](F)(F)F", "free_energy_at_25_C_kJ_per_mol": {"ωB97M-V": -52.2, "PBE0-D3(BJ)": -49.2, "r²SCAN-D4": -58.7, "LC-ωPBE-D3(BJ)": -46.4, "CCSD(T)": -54.6, "ωB97M-V in C-PCM": -54.2}, "energy_without_thermal_terms_by_ωB97M-V_kJ_per_mol": -46.9}, "other_saddles_or_held_points": {"about": "These are the structures' own B3LYP-D4 energies, with no thermal terms, above the reactants' complex. None is on the paths above.", "list": [{"between": ["an adduct", "an adduct"], "is_a_saddle": true, "energy_kJ_per_mol": -47.9, "changing_bonds_ang": ["O–H 1.18", "O–H 1.24"]}, {"between": ["intermediate 2", "an adduct"], "is_a_saddle": true, "energy_kJ_per_mol": -26.8, "changing_bonds_ang": ["Si–O 2.89"]}, {"between": ["the reactants' complex", "intermediate 2"], "is_a_saddle": true, "energy_kJ_per_mol": 18.9, "changing_bonds_ang": ["Si–F 2.47", "O–H 1.24"]}]}, "starts_in_the_search": 8664, "series": ["Si–NHSiH₃, with OH or F on the centre, in which what changes is the number of F groups on the centre", "Si(OH)F₂–NHSiH₃ with each etchant"], "structures_ang": {"the separate cluster": ["O -0.870 -0.679 1.599", "Si -1.295 -0.298 0.088", "F -2.300 0.957 0.136", "F -2.203 -1.433 -0.591", "N 0.084 -0.042 -0.831", "Si 1.683 0.453 -0.330", "H -1.481 -0.571 2.345", "H -0.021 -0.196 -1.838", "H 2.556 -0.709 -0.029", "H 2.287 1.232 -1.436", "H 1.558 1.286 0.887"], "the reactants' complex": ["O -0.197 0.005 1.651", "Si 0.065 1.507 1.094", "F -1.383 2.194 1.181", "F 0.946 2.355 2.130", "N 0.774 1.583 -0.421", "Si 1.911 2.704 -1.121", "F -0.415 -0.581 -2.037", "O -2.511 -1.148 1.289", "O -2.889 -0.441 -1.031", "O 0.593 -2.537 -1.150", "O 1.630 -1.854 1.255", "H 0.517 -0.694 1.547", "H 0.426 0.863 -1.070", "H 1.338 3.327 -2.340", "H 2.201 3.747 -0.112", "H 3.167 2.011 -1.500", "H 0.054 -1.459 -1.652", "H -1.631 -0.718 1.537", "H -3.194 -0.796 1.888", "H -2.727 -0.821 0.265", "H -1.995 -0.456 -1.455", "H -3.189 0.482 -1.075", "H 1.027 -2.329 -0.280", "H 1.295 -2.872 -1.732", "H 2.539 -1.510 1.219", "H 1.647 -2.562 1.920"], "saddle 1": ["O -0.046 -0.862 -0.159", "Si -1.266 -0.257 0.757", "F -0.800 -0.066 2.288", "F -2.184 -1.599 0.951", "N -2.431 0.796 0.138", "Si -4.103 0.453 -0.213", "F 0.002 1.609 0.557", "O 1.647 0.138 -1.704", "O 3.740 0.667 -0.292", "O 2.090 1.591 1.648", "O 0.078 -3.411 -0.718", "H -0.042 -1.855 -0.348", "H -2.130 1.750 -0.053", "H -4.680 1.693 -0.784", "H -4.241 -0.652 -1.194", "H -4.861 0.076 1.006", "H 0.973 1.615 1.066", "H 1.317 0.969 -2.091", "H 2.498 0.352 -1.178", "H 0.921 -0.229 -1.041", "H 4.273 -0.118 -0.079", "H 4.355 1.303 -0.696", "H 2.782 1.298 0.998", "H 2.341 2.483 1.940", "H -0.790 -3.844 -0.770", "H 0.557 -3.900 -0.030"], "intermediate 1": ["O 0.385 -1.294 1.037", "Si 0.391 -1.737 -0.666", "F -1.291 -1.700 -0.575", "F 0.346 -3.325 -1.031", "N 0.425 -0.471 -1.853", "Si -0.952 0.021 -2.827", "F 2.065 -1.792 -0.541", "O 1.002 1.719 -0.171", "O -1.712 -0.259 2.105", "O 2.268 0.378 1.769", "O -1.226 2.164 0.851", "H -0.473 -0.938 1.469", "H 1.322 -0.389 -2.337", "H -1.924 0.771 -2.000", "H -0.417 0.916 -3.883", "H -1.640 -1.123 -3.470", "H 1.576 1.343 0.560", "H 3.202 0.141 1.642", "H -1.493 1.329 1.305", "H -1.886 2.304 0.152", "H 0.836 0.966 -0.821", "H -1.686 -0.225 3.076", "H 1.174 -0.781 1.401", "H 2.206 0.743 2.667", "H -2.548 -0.701 1.880", "H 0.052 1.937 0.262"], "saddle 2": ["O -0.828 -1.099 1.081", "Si -0.585 -1.644 -0.537", "F -2.098 -1.007 -0.918", "F 0.888 -2.274 -0.057", "N 0.181 -0.484 -1.651", "Si -0.621 -0.026 -3.186", "F -1.080 -3.118 -1.015", "O 0.344 1.640 -0.279", "O 0.989 -0.813 2.700", "O 2.351 1.174 1.430", "O -1.926 1.279 1.250", "H -1.414 -0.290 1.207", "H 1.167 -0.719 -1.806", "H 0.455 0.470 -4.073", "H -1.285 -1.198 -3.794", "H -1.594 1.048 -2.906", "H 1.110 1.526 0.355", "H 2.619 1.926 1.984", "H -2.786 1.469 0.841", "H -0.476 1.689 0.278", "H 0.276 0.640 -0.933", "H 1.537 -1.605 2.823", "H -0.001 -1.031 1.795", "H 3.160 0.893 0.972", "H 1.581 -0.123 2.303", "H -1.963 1.675 2.136"], "intermediate 2": ["O -0.190 0.436 0.645", "Si -0.552 1.206 -0.759", "F -1.731 0.100 -1.237", "F -1.619 2.430 -0.811", "N 0.814 2.522 -0.279", "Si 0.814 3.115 1.441", "F 0.294 0.937 -2.123", "O -1.555 -1.823 1.434", "O 0.238 -2.944 -0.125", "O 2.064 -1.261 0.516", "O -0.723 -2.234 -2.384", "H -0.748 -0.334 0.912", "H 1.735 2.112 -0.485", "H -0.588 3.202 1.888", "H 1.449 4.450 1.429", "H 1.608 2.159 2.232", "H 2.676 -1.006 -0.193", "H -1.544 -2.022 2.385", "H -2.481 -1.921 1.156", "H 0.743 3.316 -0.929", "H -0.121 -2.708 -1.064", "H -0.480 -2.637 0.514", "H 1.038 -2.324 0.068", "H 1.461 -0.494 0.631", "H -1.388 -2.851 -2.728", "H -1.215 -1.426 -2.137"], "held point 1": ["O 1.025 -1.905 0.823", "Si 0.836 -2.917 -0.389", "F 1.287 -2.347 -1.798", "F -0.658 -3.437 -0.498", "N -1.162 -0.234 -1.086", "Si -0.432 0.579 -2.416", "F 1.703 -4.233 -0.167", "O -1.392 3.065 0.459", "O -1.028 -0.723 2.401", "O 2.133 0.467 0.635", "O 0.071 1.525 1.904", "H 1.494 -1.020 0.731", "H 2.998 0.562 1.067", "H 0.984 0.861 -2.072", "H -0.501 -0.310 -3.602", "H -1.053 1.881 -2.801", "H -0.447 0.655 2.117", "H 2.263 0.751 -0.287", "H -2.113 2.580 0.025", "H -0.899 3.482 -0.267", "H -2.084 -0.652 -1.203", "H -0.429 -1.308 1.890", "H -1.903 -0.833 1.995", "H 0.886 1.232 1.393", "H -1.073 0.160 -0.151", "H -0.504 2.120 1.297"], "the products' complex": ["O 0.906 -1.458 -1.785", "Si 2.116 -0.569 -1.053", "F 3.244 -1.825 -1.239", "F 0.989 0.702 -0.865", "N -1.664 -0.827 -0.932", "Si -2.082 0.860 -1.511", "F 3.050 0.414 -1.965", "O 0.621 2.646 1.077", "O -1.546 -0.822 1.958", "O 0.725 0.421 2.335", "O 2.338 -0.568 0.614", "H -2.327 -1.535 -1.276", "H -0.709 -1.125 -1.257", "H -1.393 1.042 -2.800", "H -3.551 0.865 -1.661", "H -1.635 1.790 -0.463", "H -0.162 -0.059 2.231", "H 0.753 2.186 0.222", "H 1.147 -2.361 -2.039", "H 0.606 1.366 1.950", "H -1.559 -1.707 2.360", "H -0.255 3.058 1.010", "H 1.383 -0.025 1.685", "H -1.664 -0.894 0.110", "H -2.305 -0.355 2.347", "H 2.974 -1.220 0.947"], "saddle 3": ["O -0.468 -0.137 -1.251", "Si -1.336 -0.831 -0.030", "F -0.368 -1.344 1.153", "F -1.637 -2.270 -0.730", "N -2.892 -0.331 0.378", "Si -4.403 -1.156 0.094", "F -0.802 1.192 0.959", "O 2.163 -0.423 -1.361", "O 2.498 -1.015 1.139", "O 1.502 1.530 1.289", "O 2.657 2.119 -1.132", "H -0.444 0.834 -1.230", "H -2.960 0.562 0.864", "H -5.473 -0.271 0.609", "H -4.618 -1.410 -1.352", "H -4.458 -2.460 0.800", "H 0.342 1.365 1.124", "H 2.428 0.560 -1.370", "H 2.377 -0.749 -0.418", "H 1.157 -0.418 -1.412", "H 3.337 -1.351 1.494", "H 1.804 -1.626 1.439", "H 1.916 0.635 1.390", "H 1.891 1.890 0.451", "H 2.201 2.693 -1.770", "H 3.583 2.411 -1.128"], "intermediate 3": ["O -1.217 1.564 -0.537", "Si -0.134 1.827 0.735", "F -1.418 1.711 1.853", "F 1.120 1.957 -0.428", "N 0.725 0.536 1.556", "Si 0.339 0.004 3.189", "F 0.122 3.382 1.173", "O -1.539 -2.152 -1.230", "O 1.712 -0.139 -2.036", "O -0.853 0.048 -2.534", "O 0.763 -1.599 -0.091", "H -2.140 1.464 -0.254", "H 1.734 0.576 1.386", "H 1.451 -0.888 3.604", "H 0.241 1.118 4.161", "H -0.922 -0.769 3.190", "H -1.601 -3.015 -1.673", "H 2.505 -0.231 -2.589", "H -1.204 -0.824 -2.177", "H -2.344 -2.070 -0.691", "H -0.147 -1.872 -0.438", "H 1.781 0.711 -1.550", "H -1.013 0.724 -1.760", "H 0.148 -0.059 -2.564", "H 0.643 -0.820 0.577", "H 1.248 -1.182 -0.874"], "saddle 4": ["O -1.228 1.570 -0.557", "Si -0.159 1.813 0.720", "F -1.431 1.630 1.836", "F 1.101 1.980 -0.417", "N 0.730 0.477 1.505", "Si 0.350 -0.043 3.168", "F 0.107 3.332 1.248", "O -1.591 -2.128 -1.224", "O 1.737 -0.128 -2.069", "O -0.811 0.003 -2.540", "O 0.757 -1.559 0.000", "H -2.152 1.453 -0.286", "H 1.740 0.628 1.397", "H 1.472 -0.921 3.575", "H 0.263 1.105 4.096", "H -0.907 -0.817 3.155", "H -1.658 -2.995 -1.656", "H 2.486 -0.187 -2.683", "H -1.172 -0.861 -2.159", "H -2.427 -2.005 -0.744", "H -0.141 -1.825 -0.339", "H 1.818 0.721 -1.588", "H -0.997 0.697 -1.804", "H 0.199 -0.092 -2.539", "H 0.666 -0.626 0.702", "H 1.250 -1.222 -0.795"]}, "run_times": ["search by a learned potential (OrbMol-v2) plus a model of solvation (26 atoms): 653 s on 32 vCPUs (AMD EPYC).", "convergence of saddles, with the descents to their ends, by B3LYP-D4 in C-PCM water, in PySCF, 8 runs (26 atoms): 320 to 801 s each on 8 vCPUs (AMD EPYC, Intel Xeon).", "relaxation of the lowest candidates by B3LYP-D4 in C-PCM water, in PySCF, 7 runs (26 atoms): 169 to 510 s each on 8 vCPUs (AMD EPYC, Intel Xeon).", "vibrations by B3LYP-D4 in C-PCM water, in PySCF, 10 runs (26 atoms): 685 to 933 s each on 16 vCPUs (AMD EPYC, Intel Xeon).", "search by a learned potential (OrbMol-v2) plus a model of solvation, 2 runs (11 to 15 atoms): 67 to 392 s each on 16 vCPUs (AMD EPYC, Intel Xeon).", "relaxation of the lowest candidates by B3LYP-D4 in C-PCM water, in PySCF, 5 runs (2 to 15 atoms): 12 to 165 s each on 4 vCPUs (AMD EPYC, Intel Xeon).", "vibrations by B3LYP-D4 in C-PCM water, in PySCF, 5 runs (2 to 15 atoms): 7 to 311 s each on 4 vCPUs (AMD EPYC).", "search by a learned potential (OrbMol-v2) plus a model of solvation, 3 runs (2 to 7 atoms): 11 to 93 s each on 4 vCPUs (AMD EPYC).", "def2-TZVPD single points in PySCF, in four functionals in SMD water, and in ωB97M-V also in C-PCM and a vacuum, 15 runs (2 to 26 atoms): 11 to 857 s each on 4 vCPUs (AMD EPYC)."]}